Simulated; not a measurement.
{"material": "rutile TiO₂ with 1 Si for Ti in 8 formula units, as a (110) film clamped to the lattice of SnO₂", "wanted": "its permittivity, soft modes and gap, as a capacitor's dielectric", "series": ["rutile TiO₂ with 1 M for Ti in 8 formula units, as a (110) film clamped to the lattice of SnO₂: M changes", "rutile TiO₂ with 1 Si for Ti in 8 formula units, as a (110) film clamped to the lattice of an electrode: the electrode changes", "rutile TiO₂ with 1 Si for Ti in 8 formula units, as a (hkl) film clamped to the lattice of SnO₂: the film's plane changes"], "method": "Plane-wave PAW DFT in VASP 6.6.1 (a patched build, r10), at 0 K and without spin, in a neutral periodic cell, Ti₇SiO₁₆. It has a cutoff of 600 eV, mostly the GW potentials, a correction for Pulay stress, and 16 k-points, moved a quarter of a step off Γ. The learned potential PET-MAD searched for distortions from 33 shaken starts, and PBEsol relaxed its lowest minimum. Each functional relaxed the atoms and the lattice itself, and went on downhill wherever a vibration at Γ was unstable, alone or with a strain, whose stiffness was taken from the learned potential. So only distortions with this cell's period were tried. The film is a bulk cell with no surfaces, which can stretch and shear out of its plane. Its strain is counted from the stress-free cell's lattice in the same functional, with the shear that its dopants' order gives it, and is positive in tension. The electrode gives only its lattice, which is relaxed in that functional without spin. The misfit is between the two crystals' lattices, each averaged to its ideal phase's symmetry. Force constants are by central differences: along all 69 directions in PBEsol, and along the soft and polar ones (13 in r²SCAN+rVV10 and 13 in the LDA) in the others, with PBEsol's between the rest. Optical permittivities and Born charges are by perturbation theory, which VASP doesn't have for meta-GGAs. So each permittivity that is labelled r²SCAN+rVV10 has that functional's structure and forces, but PBEsol's optical part and Born charges on that structure. For fields of 1 MV/cm, the atoms are relaxed at fixed strain under the field's forces on their zero-field Born charges, with the symmetry that the field leaves. Gaps are on a finer mesh through Γ. A hybrid's is for the r²SCAN+rVV10 structure, as PBEsol's gap there plus the hybrid's change from it on a coarse mesh. The dielectric-dependent hybrid is PBE0 with its share of exact exchange set to 1 over PBEsol's mean optical permittivity there.", "definitions": "Permittivities are relative and at fixed strain, for one domain with classical ions at 0 K, and have no part from moving walls, hopping defects or carriers. a, b and c are the conventional axes of the ideal rutile structure, as this cell deforms them. Where it shears them, values along a, b and c are along the three perpendicular directions that lie nearest to them. A mean is a third of the trace. A numerical range is for every force constant being 0.1 eV/Å² stiffer or softer, and a permittivity is given as over a value where a direction that carries a dipole is too flat to resolve. The permittivity between two fields is the change in electric displacement over the change in field, each applied to the relaxed cell. An axis's soft mode is the lowest transverse vibration that gives at least a tenth of the ions' permittivity along it, or else the one that gives most. Where several give about a tenth, a slight change in the forces can change which that is. Even with no strain, a film's plane can split equal vibrations, and so their share. A negative frequency is an imaginary one. A polar distortion is one that allows a polarisation which the ions on their ideal sites wouldn't, and may be only a dopant's off-centring. Shifts are from the nearest ideal sites, less the anions' mean shift. Their polarisation has no part from the electrons, and includes that of the atoms that move around a dopant or vacancy, which isn't ferroelectricity. Space groups hold within 0.012 Å, and coordinations are Hoppe's effective ones. A cell's framework is the bonds of the cations on Ti's sites, up to 1.3 times each one's mean length. The cell counts as its phase while it keeps most of the ideal framework's bonds, gains few others, and keeps roughly its shape, so it may be tilted, distorted, or rebuilt around a dopant.", "known_errors": ["Against measurements, where the first method is judged by marks that were set beforehand. In these checks alone, a cell with any polar distortion counts as having a 1/ε of 0, since none of the measured crystals is ferroelectric.", "1/ε of rutile, anatase, SnO₂ and GeO₂ at room temperature, in r²SCAN+rVV10, PBEsol and the LDA: 7 values are off by a mean 27%, 31% and 21%, or with signs −23%, −31% and −19% (mark 20%). That misses.", "1/ε of rutile, titanates and BaZrO₃ under 50 K, in r²SCAN+rVV10, PBEsol and the LDA: 6 values are off by a mean 32%, 49% and 31%, or with signs −27%, −49% and −2.7% (mark 20%). That misses.", "1/ε between undoped oxides or their axes, in r²SCAN+rVV10, PBEsol and the LDA: 20 changes are off by 23%, 24% and 26% of their mean size (mark 50%); the sign is right in 20, 20 and 20 of 20 (mark 80%). That passes. Scored again afterwards, with each polar cell's own permittivity: 20 changes are off by 24%, 26% and 26% of their mean size; the sign is right in 20, 19 and 20 of 20.", "1/ε with doping or alloying, in rutile, perovskites and MgO, where Al in rutile has only a sign, in r²SCAN+rVV10, PBEsol and the LDA: 7 changes are off by 132%, 122% and 136% of their mean size (mark 50%); the sign is right in 8, 5 and 7 of 10 (mark 80%). That misses. Scored again afterwards, with each polar cell's own permittivity: 7 changes are off by 62%, 72% and 63% of their mean size; the sign is right in 8, 6 and 7 of 10.", "Anatase's soft mode under strain, with no measurement on strained rutile, in r²SCAN+rVV10, PBEsol and the LDA: 3 changes are off by 113%, 121% and 62% of their mean size (mark 50%); the sign is right in 3, 3 and 3 of 3 (mark 100%). That misses.", "SrTiO₃'s permittivity between ±1 MV/cm at room temperature, from a fit that is probably extrapolated, and which of two directions in rutile a field lowers more, in r²SCAN+rVV10, PBEsol and the LDA: 1 value is off by 39%, 54% and 17%, or with signs 39%, 54% and 17% (mark 30%); the sign is right in 1, 1 and 1 of 1 (mark 100%). That misses.", "Undoped oxides' soft modes at room temperature, in r²SCAN+rVV10, PBEsol and the LDA: 11 values are off by a mean 17%, 27% and 15%, or with signs −14%, −27% and −9% (mark 15%). That misses.", "Lattice constants from rutile to RuO₂, IrO₂ and SnO₂, in r²SCAN+rVV10, PBEsol and the LDA: 6 changes are off by 10%, 17% and 16% of their mean size (mark 20%); the sign is right in 6, 6 and 6 of 6 (mark 100%). That passes.", "Undoped oxides' lattice constants at room temperature, in r²SCAN+rVV10, PBEsol and the LDA: 12 values are off by a mean 0.2%, 0.3% and 1.2%, or with signs −0.2%, −0.3% and −1.2% (mark 0.5%). That passes.", "Undoped oxides' optical permittivity, which for the first method is PBEsol's on its structure, in r²SCAN+rVV10, PBEsol and the LDA: 7 values are off by a mean 15%, 16% and 15%, or with signs 15%, 16% and 15% (mark 10%). That misses.", "Undoped oxides' gaps, mostly optical ones, in HSE06, the dielectric-dependent hybrid, r²SCAN+rVV10, PBEsol and the LDA: 18 values are off by a mean 8%, 6%, 29%, 42% and 40%, or with signs −2.6%, 3.0%, −29%, −42% and −40% (mark 10%); 11 changes are off by 38%, 20%, 38%, 48% and 43% of their mean size (mark 50%); the sign is right in 10, 11, 10, 9 and 10 of 11 (mark 80%). That passes.", "Undoped rutile TiO₂ is much too soft here. Its permittivity in r²SCAN+rVV10 is about 270 along a and 440 along c, against a measured 90 and 167 at room temperature, and 115 and 251 at 4 K (Samara and Peercy). So it probably turns polar too readily with strain or dopants. In PBEsol even the stress-free crystal distorts, by its vibration at (½, ½, ¼), which the real one doesn't.", "A ferroelectric cell's permittivity is that of one frozen domain. So a dopant or strain that makes it more polar can lower it here, and yet raise it at room temperature, by bringing the Curie point nearer. No such permittivity has a check against measurements.", "A finer k-mesh moved a soft mode's force constant by up to 0.1 eV/Å² in rutile, anatase and SrTiO₃, which is about 3% of a permittivity of 100, and 30% of one of 1,000. Equivalent axes can differ by as much. Four cases were repeated whole on finer meshes, which moved their gaps by under 1%.", "In the first 63 repeats in Quantum ESPRESSO, with other potentials, PBEsol's 1/ε differed by a median 3%. Soft crystals differed more: KTaO₃'s permittivity was about 330 here and 2,500 there, and BaO's 109 and 75.", "A doped cell is one arrangement, and not an average over them. So the arrangement, and the cell's shape, can decide the sign of a change, and of a trend with the share.", "The learned potential slightly favours polar forms. Of the first 135 cells that were searched again from another seed, two ended lower, by 1 and 4 meV per formula unit. "], "doubts": ["Some of these results are doubtful; see the notes after them."], "static_permittivity_normal_to_the_film": {"r²SCAN+rVV10": 36.7, "PBEsol": 35.7, "LDA": 34.8}, "static_permittivity_along_a_b_c": {"r²SCAN+rVV10": [43.9, 38.7, 46.9], "PBEsol": [41.8, 39.3, 44.3], "LDA": [40.4, 38.5, 45.6]}, "mean_static_permittivity": {"r²SCAN+rVV10": 43.2, "PBEsol": 41.8, "LDA": 41.5}, "principal_static_permittivities": {"r²SCAN+rVV10": [32.3, 45.2, 52.1], "PBEsol": [31.2, 44.6, 49.7], "LDA": [31.5, 43.4, 49.6]}, "optical_permittivity_along_a_b_c": {"PBEsol on the r²SCAN+rVV10 structure": [5.94, 5.82, 6.41], "PBEsol": [5.83, 5.74, 6.26], "LDA": [6.01, 5.93, 6.44]}, "normal to the film": {"static_permittivity's_numerical_range": {"r²SCAN+rVV10": [35.1, 38.7], "PBEsol": [34.0, 37.9], "LDA": [33.6, 36.2]}, "permittivity_between_fields_of_±1_MV_per_cm": {"r²SCAN+rVV10": 37.1, "PBEsol": 35.8, "LDA": 34.7}, "polarisation_gained_in_each_field_uC_per_cm2": {"r²SCAN+rVV10": [3.14, 3.26], "PBEsol": [3.08, 3.09], "LDA": [3.01, 2.96]}, "energy_stored_in_each_field_J_per_cm3": {"r²SCAN+rVV10": [1.56, 1.64], "PBEsol": [1.54, 1.54], "LDA": [1.5, 1.47]}}, "soft_mode_along_a_b_c_per_cm": {"r²SCAN+rVV10": [76, 108, 76], "PBEsol": [76, 110, 76], "LDA": [84, 95, 84]}, "its_share_of_the_ions'_permittivity": {"r²SCAN+rVV10": [0.19, 0.11, 0.24], "PBEsol": [0.2, 0.13, 0.28], "LDA": [0.13, 0.15, 0.19]}, "the_cell's_lowest_and_highest_optical_vibration_per_cm": {"PBEsol": [76, 947]}, "gap_eV": {"r²SCAN+rVV10": 2.67, "PBEsol": 2.36, "LDA": 2.32, "HSE06": 3.88, "dielectric-dependent hybrid": 3.83}, "dielectric-dependent_hybrid's_share_of_exact_exchange": 0.165, "space_group": {"r²SCAN+rVV10": "P1, with a polar distortion", "PBEsol": "P1, with a polar distortion", "LDA": "P1, with a polar distortion"}, "a_b_c_A": {"r²SCAN+rVV10": [4.594, 4.608, 3.201], "PBEsol": [4.597, 4.629, 3.211], "LDA": [4.545, 4.583, 3.192]}, "angles_deg": {"r²SCAN+rVV10": [87.2, 87.2, 93.5], "PBEsol": [86.8, 86.8, 93.6], "LDA": [87.1, 87.1, 94.0]}, "volume_per_formula_unit_A3": {"r²SCAN+rVV10": 33.73, "PBEsol": 33.99, "LDA": 33.07}, "mean_polar_shift_of_Ti_along_a_b_c_A": {"r²SCAN+rVV10": [-0.016, 0.039, -0.076], "PBEsol": [-0.01, 0.04, -0.089], "LDA": [-0.012, 0.043, -0.076]}, "polarisation_of_the_ions'_shifts_by_formal_charges_uC_per_cm2": {"r²SCAN+rVV10": 12.4, "PBEsol": 14.0, "LDA": 13.6}, "as_a_film": {"normal_along_a_b_c": [0.71, 0.71, -0.03], "electrode's_a_c_A": {"r²SCAN+rVV10": [4.747, 3.201], "PBEsol": [4.769, 3.211], "LDA": [4.724, 3.192]}, "strain_of_a_c_that_sets_the_plane_percent": {"r²SCAN+rVV10": [4.58, 9.58], "PBEsol": [4.8, 10.23], "LDA": [4.84, 10.27]}, "mean_stress_in_the_plane_GPa": {"r²SCAN+rVV10": 13.1, "PBEsol": 11.4, "LDA": 13.9}, "energy_over_the_stress-free_cell_meV_per_formula_unit": {"r²SCAN+rVV10": 321.1, "PBEsol": 322.3, "LDA": 387.1}}, "what_explains_them_in_r²SCAN+rVV10": {"by_element": {"Ti": {"mean_bond_A": 1.911, "shortest_bond_A": 1.744, "coordination": 4.5, "largest_shift_A": 0.43, "mean_PBEsol_born_charge_along_a_b_c_e": [5.31, 5.18, 5.83]}, "Si": {"mean_bond_A": 1.659, "shortest_bond_A": 1.627, "coordination": 4.0, "largest_shift_A": 0.67, "mean_PBEsol_born_charge_along_a_b_c_e": [4.37, 4.39, 4.2]}, "O": {"largest_shift_A": 0.47, "mean_PBEsol_born_charge_along_a_b_c_e": [-2.6, -2.54, -2.81]}}, "framework's_bonds": {"ideal": 48, "lost": 7, "new": 0}, "valence_edge": {"over_the_mean_potential_at_the_oxygen_cores_eV": 122.58, "elements'_shares": {"O": 0.98}}, "conduction_edge": {"over_the_mean_potential_at_the_oxygen_cores_eV": 125.25, "elements'_shares": {"Ti": 0.92, "O": 0.08}}}, "changes": {"from": "rutile TiO₂ with 1 Si for Ti in 8 formula units, as a (110) film at 0% biaxial strain", "1000 over the static permittivity normal to the film": {"r²SCAN+rVV10": 14.5, "PBEsol": 15.0, "LDA": 15.8, "methods_agree_on_the_sign": "yes"}, "1000 over the mean static permittivity": {"r²SCAN+rVV10": 12.8, "PBEsol": 14.7, "LDA": 13.5, "methods_agree_on_the_sign": "yes"}, "the permittivity between fields of ±1 MV/cm normal to the film": {"r²SCAN+rVV10": -43.2, "PBEsol": -40.9, "LDA": -46.6, "methods_agree_on_the_sign": "yes"}, "the gap, in eV": {"r²SCAN+rVV10": 0.45, "PBEsol": 0.5, "LDA": 0.51, "HSE06": 0.45, "dielectric-dependent hybrid": 0.69, "methods_agree_on_the_sign": "yes"}}, "r²SCAN+rVV10_structure": {"cell_A": [[4.435, 4.462, 0.437], [4.738, -4.738, 0.0], [-4.591, 0.133, -6.62]], "fractional_positions": {"Ti": "0.3427 0.8972 0.7441; 0.8797 0.3258 0.7122; 0.2816 0.3009 0.5334; 0.6130 0.0773 0.2258; 0.0075 0.0466 0.0343; 0.7344 0.7332 0.5302; 0.5522 0.4845 0.0458", "Si": "0.1487 0.6586 0.1925", "O": "0.3996 0.2067 0.7712; 0.3773 0.5859 0.7225; 0.0381 0.8017 0.5485; 0.3814 0.7288 0.4314; 0.1384 0.3053 0.2688; 0.1233 0.9050 0.2043; 0.2000 0.4967 0.9968; 0.8463 0.0677 0.7572; 0.8364 0.6410 0.7225; 0.5580 0.2271 0.4977; 0.9529 0.2262 0.5002; 0.6333 0.4345 0.2679; 0.2921 0.0050 0.9845; 0.6946 0.0127 0.0153; 0.6090 0.8094 0.2232; 0.8595 0.5222 0.0699"}}, "notes_on_the_results": {"doubts": ["The dopants have one of several orientations to the film, the same at every strain. In the stress-free cell, PBEsol's permittivity is 77.4 normal to this plane, and 77.4 to 101 over the planes that are equivalent without dopants or distortions.", "In r²SCAN+rVV10, PBEsol and the LDA the cell is polar, so its permittivity may be a frozen ferroelectric's, and far from that at room temperature."]}, "run_times": ["a search with the learned potential PET-MAD, 3 runs (12 to 24 atoms): 35 to 138 s each on 16 vCPUs (AMD EPYC, Intel Xeon).", "PBEsol relaxation in VASP, 6 runs (12 to 24 atoms): 188 to 534 s each on 16 vCPUs (AMD EPYC, Intel Xeon).", "PBEsol forces on displaced atoms in VASP, 16 runs (24 atoms): 578 to 1,209 s each on 16 vCPUs (AMD EPYC, Intel Xeon).", "r²SCAN+rVV10 relaxation in VASP, 3 runs (12 to 24 atoms): 706 to 1,018 s each on 16 vCPUs (AMD EPYC, Intel Xeon).", "PBEsol permittivity and Born charges by perturbation theory in VASP, 3 runs (24 atoms): 905 to 1,327 s each on 16 vCPUs (AMD EPYC, Intel Xeon).", "r²SCAN+rVV10 forces on displaced atoms in VASP, 13 runs (24 atoms): 663 to 1,143 s each on 16 vCPUs (AMD EPYC).", "r²SCAN+rVV10 relaxation under constant forces in VASP, 3 runs (24 atoms): 689 to 1,562 s each on 16 vCPUs (AMD EPYC, Intel Xeon).", "r²SCAN+rVV10 levels on a fine mesh in VASP (24 atoms): 486 s on 16 vCPUs (AMD EPYC).", "PBEsol relaxation under constant forces in VASP, 2 runs (24 atoms): 317 to 359 s each on 16 vCPUs (AMD EPYC).", "PBEsol levels on a fine mesh in VASP, 3 runs (24 atoms): 146 to 327 s each on 16 vCPUs (AMD EPYC, Intel Xeon).", "LDA relaxation in VASP, 3 runs (12 to 24 atoms): 269 to 656 s each on 16 vCPUs (AMD EPYC, Intel Xeon).", "LDA forces on displaced atoms in VASP, 6 runs (24 atoms): 231 to 1,008 s each on 16 vCPUs (AMD EPYC, Intel Xeon).", "LDA permittivity and Born charges by perturbation theory in VASP (24 atoms): 832 s on 16 vCPUs (Intel Xeon).", "LDA relaxation under constant forces in VASP, 2 runs (24 atoms): 209 to 363 s each on 16 vCPUs (AMD EPYC).", "LDA levels on a fine mesh in VASP (24 atoms): 237 s on 16 vCPUs (AMD EPYC).", "HSE06 single point in VASP, 2 runs (24 atoms): 583 to 754 s each on 32 vCPUs (AMD EPYC).", "dielectric-dependent hybrid single point in VASP (24 atoms): 684 s on 32 vCPUs (Intel Xeon)."]}